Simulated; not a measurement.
{"formula": "Cd4Te3Se", "space_group": "P-43m", "property": "phonon-limited carrier mobility", "of": {"carriers": "electrons"}, "method": {"name": "An attempt at the iterated Boltzmann equation with all phonons and electron–phonon matrix elements in PBEsol at the structure given, dipoles and quadrupoles included, on bands that our own script fitted to HSE06's, with spin–orbit coupling in the bands but not in the permittivities", "program": "ABINIT 10.8.3, and our DFT code for HSE06's bands"}, "notes": ["The mobility is the ordered model's. Order can split the bands' edges, and scattering by disorder is left out, so the disordered alloy's may be several times lower.", "The remaining notes are on the crystal's structure and ground state.", "Without spin–orbit coupling, a narrow gap in r²SCAN+rVV10 of a compound of Sb, Te, Hg or Tl can be too wide as well as too narrow.", "With spin–orbit coupling a gap in r²SCAN+rVV10 is usually too narrow, so it needn't be nearer the real one than the gap without."], "caution": "Some of these results are doubtful; see the notes after them.", "values": {"drift_mobility_300K_cm2_per_V_s": null}, "structure": {"cell": {"a": 6.414}, "sites": [["Cd", "4e", 0.2409, 0.2409, 0.2409], ["Te", "3c", 0, 0.5, 0.5], ["Se", "1a", 0, 0, 0]], "relaxed_in": "r²SCAN+rVV10", "starting_structure": "an ordered model of a disordered alloy, made by putting other elements into a structure from the Materials Project or the Crystallography Open Database and relaxing it with the learned potential PET-OMat"}, "ground_state": {"method": "r²SCAN+rVV10", "program": "our DFT code", "energy_above_hull_meV_per_atom": 11, "magnetic_order": "none"}, "notes_on_the_results": {"notes": ["No value is given, since with spin–orbit coupling, PBEsol leaves only 0.24 eV between the valence and conduction states at the band edge, and may even have them in the wrong order.", "The run's numbers follow all the same, and may be far off. Its mobility at 300 K came out at 1,500 cm²/(V s).", "The electrons lie in one valley at Γ.", "Averaged over the electrons at 300 K, their conductivity mass is 0.11 mₑ and their density-of-states mass 0.10 mₑ. The mobility and that conductivity mass imply that they lose their momentum every 90 fs.", "With PBEsol's gap widened by 0.93 eV, and without spin–orbit coupling, the electronic permittivity is 6.9 and the static one 10.1. The difference between their inverses, 0.045, and the polar phonons' energy set how strongly those of long wavelength scatter. The highest phonon has 22 meV, though the polar ones that scatter most may lie lower. At shorter wavelengths the scattering keeps more of PBEsol's own screening.", "With a third as many wavevectors for the carriers, the mobility is 11% higher, so a finer mesh would probably lower it further."], "on_the_method": {"known_error": "It leaves out defects, dopants, polarons and two-phonon scattering, and our tests, in which ten mobilities came out 0.7 to 3.2 times those measured, had no run that failed a check, as this one did."}}, "run_times": {"this_property": ["ABINIT, PBEsol search for band valleys with its ground state (8 atoms, bands with spin–orbit coupling): 39 min on 32 vCPUs (AMD EPYC).", "ABINIT, PBEsol DFPT electron–phonon coupling with its ground state and iterative Boltzmann mobilities (8 atoms, 3×3×3 q-mesh, k-meshes up to 86×86×86 near the band edge, bands with spin–orbit coupling): 6.8 h on 60 vCPUs (AMD EPYC)."]}}